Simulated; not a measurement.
{"formula": "ScV2", "space_group": "I4/mmm", "property": "electric field gradients and quadrupole couplings", "method": {"name": "r²SCAN", "program": "dft", "known_error": "In our tests on 74 crystals, none a known magnet or with a U, 83 quadrupole couplings lay typically 10% from the measured ones, but small ones can be far off, and in four salts with nearly degenerate d orbitals Fe's Mössbauer splittings were mostly 1.6 to 3 times too large."}, "notes": ["The gradients are for atoms at rest. Vzz is the tensor's principal value of largest size. A coupling is the size of eQVzz/h, for the isotope's tabulated quadrupole moment Q (Stone, IAEA, INDC(NDS)-0833, 2021).", "The gradients are those of the magnetic state, whose order, uneven filling of the orbitals or slight distortion can give a site a gradient or an asymmetry that the structure's symmetry forbids. Where it makes a site's atoms differ, the largest is given. An NQR line leaves out the hyperfine field of that order, which would split it.", "The remaining notes are on the crystal's structure and ground state.", "r²SCAN can give a metal moments that are too large, or that the real one lacks, and can choose the wrong order.", "r²SCAN's large moments on V made several metals' volumes over 5% too large in our tests."], "caution": "Some of these results are doubtful; see the notes after them.", "structure": {"cell": {"a": 3.277, "c": 9.722}, "sites": [["Sc", "2a", 0, 0, 0], ["V", "4e", 0, 0, 0.3049]], "relaxed_in": "r²SCAN", "starting_structure": "a calculated one from the Alexandria database"}, "values": {"sites": {"Sc": {"Vzz_1e21_V_per_m2": -3.91, "asymmetry": 0.0, "isotope": "45Sc", "quadrupole_coupling_size_MHz": 20.8, "highest_NQR_line_MHz": 4.45}, "V": {"Vzz_1e21_V_per_m2": 3.32, "asymmetry": 0.0, "Vzz_axis": "along c", "isotope": "51V", "quadrupole_coupling_size_MHz": 4.17, "highest_NQR_line_MHz": 0.893}}}, "ground_state": {"method": "r²SCAN", "program": "dft", "energy_above_hull_meV_per_atom": 104, "magnetic_order": "antiferromagnetic"}, "notes_on_the_results": {"notes": ["By Löwdin's projections, V's d orbitals hold 4.00 electrons, and dxy + dx²−y² − (dxz + dyz)/2 − dz² is +0.12, with z along the axis of Vzz. These counts move charge from anions to cations, so they compare only between sites with like neighbours, and to about 0.03 electron. A positive imbalance makes Vzz more positive, but uneven p orbitals, which aren't counted, often outweigh it.", "At Sc, a coarser mesh of k-points may change the gradient by up to a quarter, or by 0.04 × 10²¹ V/m² where it is small."]}, "run_times": {"this_property": ["r²SCAN single point with electric field gradients, 2 runs (3 atoms, spin-polarised): 25 s (7,776 k-points) and 49 s (18,432 k-points) on 16 vCPUs (AMD EPYC).", "r²SCAN single point (3 atoms, 4,500 k-points, spin-polarised): 63 s on 4 vCPUs (AMD EPYC).", "Together these used 24 vCPU-minutes."]}}